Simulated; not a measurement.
{"formula": "Ta3SBr4Cl3", "space_group": "P3m1", "property": "refractive index and optical absorption", "method": {"name": "r²SCAN+rVV10 by independent particles, moved to HSE06's gap, without excitons, local fields, phonons or spin–orbit coupling", "program": "dft", "known_error": "In our tests on 54 crystals with direct gaps over 1.2 eV, it missed the refractive index measured below the gap by 3% on average, while Abbe numbers were about a quarter too high, and absorption near the edge was often only half the measured."}, "notes": ["Local fields would lower the index and the absorption most for light polarised perpendicular to its layers. In our tests on four layered semiconductors, that index less the one within the layers was 0.2 to 0.6 too high, so a large birefringence may be half the real one, and a small one many times too small or of the wrong sign.", "The onsets share the error of HSE06's gap. We have no test on such crystals, and in our tests on other compounds of early transition metals HSE06 was usually wider than the measured gap, mostly an edge of absorption, by 0.4 to 1.0 eV.", "The remaining notes are on the crystal's structure and ground state.", "The gap of a halide in r²SCAN+rVV10 is typically 25 to 35% too narrow, by our tests."], "values": {"refractive_index_at_long_wavelengths": 2.52, "electronic_permittivity": 6.33, "refractive_index_at_589_nm": 2.2, "refractive_index_at_589_nm_by_polarisation": {"across c": 2.12, "along c": 2.43}, "birefringence_at_long_wavelengths": 0.391, "birefringence_at_589_nm": 0.312, "abbe_number": null, "onset_of_direct_absorption_at_1_per_μm_eV": 1.71, "onset_above_band_gap_eV": 0.0, "onset_of_direct_absorption_at_10_per_μm_eV": 1.87, "direct_absorption_at_589_nm_per_μm": 10, "efficiency_of_an_ideal_solar_cell_0.5_μm_thick_by_direct_absorption_percent": 26.3}, "structure": {"cell": {"a": 6.987, "c": 6.19}, "sites": [["Ta", "3d", 0.1341, 0.8659, 0], ["S", "1a", 0, 0, 0.2833], ["Br", "1b", "1/3", "2/3", 0.7678], ["Br", "3d", 0.5024, 0.4976, 0.2316], ["Cl", "3d", 0.8345, 0.1655, 0.7485]], "relaxed_in": "r²SCAN+rVV10", "starting_structure": "a calculated one, made by putting other elements into a structure from the Materials Project or the Crystallography Open Database and relaxing it with the learned potential PET-OMat"}, "ground_state": {"method": "r²SCAN+rVV10", "program": "dft", "energy_above_hull_meV_per_atom": 0, "magnetic_order": "none"}, "notes_on_the_results": {"notes": ["Every transition is moved up by 0.61 eV, which makes the least direct gap 1.71 eV, as in HSE06. That is also its band gap.", "The transition across r²SCAN+rVV10's least direct gap, at M, is weak: its Kane energy 2|p|²/m is 0.12 eV, as a mean over polarisations (0.18 across c and 0.01 along c). The first transition at that point whose mean Kane energy is 1 eV or more lies 2.57 eV higher.", "Some polarisation reaches 1 per μm at 1.71 eV, and each has done so by 2.41 eV. But they don't all reach it at once until 2.79 eV. By axis, it is first reached at 1.71 eV across c and 2.41 eV along c.", "Up to 9 eV, the mean ε₂, smoothed by 0.1 eV, has 6 peaks, of which the lowest in energy and the most prominent are 3.2 at 2.0 eV, 2.5 at 3.0 eV, 7.6 at 4.5 eV and 7.8 at 7.8 eV.", "Light of 589 nm lies above the direct gap, so the index there is the real part of a complex one, which we haven't tested and which can change fast with the wavelength. The mean index doesn't rise from 656 nm to 486, where it is 2.90 and 2.51, so it has no Abbe number.", "Sunlight (AM1.5G) offers 22.1 mA/cm² above the band gap of 1.71 eV, of which a film 500 nm thick on a mirror, with no reflection at its front, absorbs 20.3. With only the radiative loss of a perfect absorber with that gap, a film's efficiency would be 26.3%."]}, "run_times": {"this_property": ["HSE06 single point with band energies (11 atoms, 80 k-points, bands at 5 k-points): 85 s on 16 vCPUs (Intel Xeon).", "r²SCAN+rVV10 single point with independent-particle optics (11 atoms, 80 k-points, 111 bands, k·p interpolation between the k-points): 52 s on 4 vCPUs (Intel Xeon).", "r²SCAN+rVV10 single point with independent-particle optics (11 atoms, 80 k-points, 1 k-point for the optics, 32 empty bands): 60 s on 4 vCPUs (Intel Xeon).", "Together these used 30 vCPU-minutes."]}}